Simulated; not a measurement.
{"formula": "RuAl", "space_group": "Pm-3m", "property": "the elastic constants, and the bulk, shear and Young's moduli", "method": {"name": "small strains, starting from the crystal as relaxed in revTPSS", "program": "VASP 6.6.1", "run_in": "revTPSS", "as_run": ["VASP strained the relaxed crystal, in revTPSS."], "in_general": "The cell is strained slightly along each independent direction, its atoms are relaxed, and the elastic constants are read from the stresses, in the ground state's own method and magnetic order. The moduli are Hill's means for a dense polycrystal at 0 K. They say how a perfect crystal gives at first, and nothing of when it yields or breaks. Our DFT code, VASP or ABINIT gives the forces and stresses, and our own scripts fit the constants to them. Outside our DFT code they also relax the atoms, and they correct VASP's stress for its cutoff."}, "notes": ["VASP strained the relaxed crystal, in revTPSS."], "structure": {"cell": {"a": 2.979}, "sites": [["Ru", "1a", 0, 0, 0], ["Al", "1b", 0.5, 0.5, 0.5]], "relaxed_in": "revTPSS", "starting_structure": "a measured one from the Crystallography Open Database"}, "values": {"bulk_modulus_in_GPa": 222, "shear_modulus_in_GPa": 117, "Young's_modulus_in_GPa": 298}, "notes_on_the_results": {"notes": ["Elastic constants in GPa (atoms relaxed under strains of about 2%): C₁₁ = 343, C₁₂ = 161, C₄₄ = 138.", "A polycrystal, by Hill's mean: bulk modulus 222 GPa, shear modulus 117 GPa, Young's modulus 298 GPa, Poisson's ratio 0.28."]}, "run_times": {"this_calculation": ["The learned potential PET-OMat, finite-difference Hessian to precondition DFT's relaxation, 2 runs (2 atoms): 1 s each on 4 vCPUs (Intel Xeon).", "VASP, revTPSS relaxation in a fixed cell for the elastic constants, 2 runs (2 atoms, 27×27×27 k-mesh, 1 step): 2.6 to 3.3 min each on 16 vCPUs (Intel Xeon).", "Together these used 95 vCPU-minutes."]}}